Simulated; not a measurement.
{"title": "A matched pair for the selective deposition of Ru: Ru(tmm)(CO)₃, with BuSH as the inhibitor, on Ru(0001) and on chlorinated Si₃N₄", "precursor": "Ru(tmm)(CO)₃ [tricarbonyl(trimethylenemethane)ruthenium]", "inhibitor": "BuSH [butanethiol]", "co-reactant": "H₂ [hydrogen]", "series": ["Selective deposition: Ru(tmm)(CO)₃ [tricarbonyl(trimethylenemethane)ruthenium], after BuSH [butanethiol], on two surfaces. The first is bare Ru(0001), and the second is each member in turn"], "method": "Plane-wave PAW DFT, on periodic slabs. Learned potentials quenched any glass and proposed the poses and paths, and r²SCAN+rVV10 refined the lowest, so it gives the structures, bond lengths and charges. The other functionals' energies are single points on those structures, with hybrids only where the slab has a gap. A lower pose or path may exist, and only a few sorts of first reaction were searched. On a layer those were up to three sorts at what is left of the surface, and one attack on the inhibitor.", "known_errors": "Such calculations failed our test of whether they predict a measured selectivity. A kinetic rule, which we fixed beforehand, turned their energies into a call of growth on one surface, on the other, or with no selectivity. It was right for 22 of 50 published cases (44%), where always saying “no selectivity” is right for 25. Of the 25 selective cases it got 6 and had 3 backwards, and it called 9 of the other 25 selective. Where all the functionals agreed it was right for 19 of 38. On 24 further cases it got 11, as does that same guess. This tests the slabs, the energies and that rule together, and says nothing of any one energy's accuracy. The simpler comparisons of rates that are given here weren't tested themselves, and neither they nor the methods' agreement should be read as a forecast of whether or where a film grows. Each surface is one small, ideal patch, which is taken to stay as it is. A rate is that of the most reactive site that was found, however scarce, so a face with few such sites can seem as reactive as one with many. Steps, grain boundaries, dirt, later reactions, the precursor's decomposition in the gas and the growth of nuclei are left out, so a ratio of first steps' rates isn't a film's selectivity. This method's transition states missed our check against measurements: r²SCAN+rVV10 put 18 of 19, mostly of small molecules on silicon and metals, lower against the gas than experiments do, and was off by 0.38 eV on average (76% of their mean size, or 3.7 decades in a rate at 250 °C), and rev-vdW-DF2 by 0.30 eV (59%). A second check judged r²SCAN+rVV10's mean errors by pass marks that we fixed beforehand. Its measurements are mostly of small molecules, and its desorptions mostly of weakly bound ones, near 200 K. The 55 free-energy barriers to desorption from metals were 22% off, mostly too high, which passes, but is no better than guessing one value for all (rev-vdW-DF2 was 30% off, mostly too low, and misses). Without Au and Ag r²SCAN+rVV10's error is 32%, which would miss. The 31 on bare oxides and graphite were 18% off, which passes (rev-vdW-DF2 was 29% off, and misses). The 20 prefactors of desorption were 1.5 decades off, mostly too high, which only just passes, but is no better than guessing one value for all. The 16 free-energy barriers to a first reaction on metals were 26% off, mostly too low, which misses (rev-vdW-DF2 was 26% off, mostly too low, and misses). The 14 free-energy barriers to a layer's decomposition on metals were 51% off, mostly too high, which misses, and is no better than guessing one value for all (rev-vdW-DF2 was 50% off, and misses). The worst was four times too high, in a perfect layer that left its fragments no free site, and 3 more layers gave no value. The 10 chances that a precursor reacts at a collision were 4.2 decades off, too high in 8, which misses, and is no better than guessing one value for all (rev-vdW-DF2 was 4.0 decades off, too high in 8, and misses). About half of those references are our estimates from the dose that saturates a face, whereas the calculation is for its best site. The 12 chances that H₂ or CH₄ reacts at a collision with a metal were 1.6 decades off, too high in 12, which passes (rev-vdW-DF2 was 1.0 decades off, too high in 10, and passes). The 43 full layers' densities were 27% off, which misses. On metals the outcome was right for 42 of 43 molecules that react on heating, and 18 of 27 that leave whole, which misses. Another 5 of its slowest cases hadn't ended. No rate was checked for a precursor of Mo, Ru or Hf, on a native oxide, or for any precursor on a layer.", "definitions": "Energies are electronic ones, in eV, with no zero-point term. A binding energy, a top and a reaction energy count from the surface and the molecule apart, and are negative where they lie lower. A reaction's top is its highest saddle, or what stands in for one, and its products may lie higher still. Its barrier is that top above the whole molecule's bound state, as it's given. No barrier was searched between that state and the gas or a path's start, so the desorption barrier is taken as the binding's size. A reaction's values are those of the site where its path was followed, and its product may lie lower at another. A table of the fastest reaction's rates takes each method's own fastest at each temperature. But on a layer each reaction's way in from the gas was followed too, and gives the top where it's the harder step. A layer's loss counts from the intact layer, with any co-reactant apart. It's that of one of the better-held molecules, so a weaker one may go sooner, and the last ones later. A method that has no value for it is given r²SCAN+rVV10's in the fates. Those and the uptakes are a freshly dosed layer's, before any co-reactant. A star marks what is bound to the surface, and ·H a molecule or ligand that has taken up a hydrogen.", "rates": {"about": "Rates are by transition-state theory, from each named method's energies on r²SCAN+rVV10's structures, with a value for each temperature. The spread is the range of the methods' logarithms. rev-vdW-DF2 and optB88-vdW are close kin, so their agreement shows little. Gases are ideal, with their translation, rigid rotation, symmetry number and spin. Calculated vibrations are r²SCAN+rVV10's harmonic ones, of the whole molecule and of the surface's light atoms that it engages. A small imaginary one counts as real, and any under 50 cm⁻¹ is raised to that. Estimated vibrations come from a rule of ours, which turns a gas's rigid motions into soft vibrations and is fitted to calculated ones, so their prefactors are only typical ones. On 919 calculated states, most of them outside that fit, it misses the free energy's thermal part by 12% on average (about 13-fold in a rate at 280 °C), and by far more with bulky ligands, so it's shifted to match a like calculated state where there is one. For a bulky precursor that is bonded or reacting on an insulator's layer, that shift instead comes from fits of ours to how tightly its structure is held, made on about 4,000 calculated states. With each face left out in turn, they miss those states' thermal part by 5% on average (about threefold in a rate at 250 °C). They're less sure in the most crowded states, and at a top that is no saddle. On a conductor's layer the same fits are used, and are less sure, since they were made on insulators. They're corrected there by half of their mean miss on the clean face, for that precursor or else for others. Every site is taken to cover 0.2 nm², to match the calculated one, to ignore its neighbours and to trap each molecule that strikes it while it's empty. Desorption follows from that by detailed balance. “At once” marks a constant over kT/h, about 10¹³ s⁻¹, where this theory fails and no spread is given. A reaction's rate is how fast an unreacted site is converted for good, if that were its only reaction. A product can fall back until its by-product leaves, or until a further step uses it up, which is assumed to take a second. Only the time that a site spends unreacted is counted, so a rate can exceed that step's. A layer's group that leaves as a molecule counts as lost only once it's in the gas. An H atom that splits off an arriving molecule on a metal is assumed not to return. The rate includes the wait for a molecule, so it can't exceed the collisions, and methods that all reach that limit may still differ on the barrier. Tunnelling, other conformers and a weakly bound molecule's free gliding are left out, so the spread isn't the whole error. These are single steps on an ideal face, and not rates of growth.", "celsius": [150, 250, 350], "pressures_Pa": {"precursor": 10, "inhibitor": 100, "co-reactant": 100}}, "surfaces": {"Ru(0001)": {"is": "bare Ru(0001)", "work_function_eV": {"r²SCAN+rVV10": 5.15}}, "chlorinated Si₃N₄": {"is": "β-Si₃N₄(0001) with 6.0 Cl and 6.0 NH per nm²", "note": "The crystal's own narrow channels run straight through the slab, to its held back. Its lowest empty level lies at its back.", "slab's_band_edges_from_the_vacuum_eV": {"r²SCAN+rVV10": {"highest_filled": -6.46, "lowest_empty": -1.82}, "HSE06-D3(BJ)": {"highest_filled": -7.08, "lowest_empty": -2.04}}}}, "precursor_on_the_clean_surfaces": {"Ru(0001)": {"cell": "1.01 nm², 64 atoms before the gas, 3×3 k-points and 540 eV", "doubts": ["Some of these results are doubtful; see the notes after them."], "whole_molecule": {"held_by": "10 bonds between its C and the face's Ru, 3 bonds between its Ru and the face's Ru and 1 bond between its O and the face's Ru", "shortest_distances_Å": {"its C to the face's Ru": 2.0, "its Ru to the face's Ru": 2.66, "its O to the face's Ru": 2.19}, "its_most_stretched_bond": "Ru–C, by 61%", "bader_charge_of_the_bound_molecule_e": -1.39, "binding_energy_eV": {"r²SCAN+rVV10": -4.17, "rev-vdW-DF2": -3.54, "optB88-vdW": -3.2, "spread": "0.97 eV (23%)"}, "vibrations": "calculated", "desorption": {"log10_prefactor_per_second_at_250_C": 18.9, "log10_rate_constant_per_second": {"r²SCAN+rVV10": [-32.3, -22.5, -15.8], "rev-vdW-DF2": [-24.7, -16.3, -10.7], "optB88-vdW": [-20.7, -13.1, -8.0], "spread": [11.6, 9.4, 7.8]}}}, "fastest_reaction_by_r²SCAN+rVV10_at_250_C": {"equation": "Ru(tmm)(CO)₃ → C₇H₅O₃Ru* + H*, by C–H scission", "doubts": ["Its top is the highest structure on the lowest way through all that DFT's search calculated, and may be no true saddle.", "Some of these results are doubtful; see the notes after them."], "sort": "scission of one of its C–H bonds", "lengths_at_its_top_Å": {"C–H, parting": 1.57}, "bader_charge_of_the_gas's_atoms_at_its_end_e": -1.74, "reaction_energy_eV": {"r²SCAN+rVV10": -4.55, "rev-vdW-DF2": -3.88, "optB88-vdW": -3.49, "spread": "1.06 eV (23%)"}, "vibrations": "calculated", "log10_prefactor_per_second_at_250_C": 13.1, "notes_on_the_results": {"doubts": ["An approximate top stands in for its transition state, so its rate is rough."]}}, "other_reactions": [{"equation": "Ru(tmm)(CO)₃ → Ru(tmm)(CO)₂* + CO*", "doubts": ["Some of these results are doubtful; see the notes after them."], "r²SCAN+rVV10": {"reaction_energy_eV": -4.26}, "notes_on_the_results": {"doubts": ["At 250 °C its product mostly falls back.", "Its top has no imaginary vibration among the atoms that were moved, so it's very flat, or needs more of the face to move.", "Its reaction energy is that of a lower form of the product, to which no way was calculated."]}}], "notes_on_the_results": {"doubts": ["The bound molecule has a bond far longer than in the gas (Ru–C, by 61%), so it's only loosely called whole. Its binding, and the barriers that count from it, are those of a molecule that has already opened or partly come apart."]}}, "chlorinated Si₃N₄": {"cell": "1.50 nm², 141 atoms before the gas, 1×1 k-points and 540 eV", "whole_molecule": {"held_by": "no bond or hydrogen bond, going by distances", "shortest_distances_Å": {"its H to the face's Cl": 2.88}, "bader_charge_of_the_bound_molecule_e": -0.01, "binding_energy_eV": {"r²SCAN+rVV10": -0.37, "rev-vdW-DF2": -0.32, "optB88-vdW": -0.48, "HSE06-D3(BJ)": -0.43, "ωB97M-V": -0.41, "spread": "0.16 eV (43%)"}, "vibrations": "calculated", "desorption": {"log10_rate_constant_per_second": {"r²SCAN+rVV10": ["at once", "at once", "at once"], "rev-vdW-DF2": ["at once", "at once", "at once"], "optB88-vdW": [12.4, "at once", "at once"], "HSE06-D3(BJ)": ["at once", "at once", "at once"], "ωB97M-V": ["at once", "at once", "at once"]}}}, "fastest_reaction_by_r²SCAN+rVV10_at_250_C": {"equation": "Ru(tmm)(CO)₃ → Ru(tmm)(CO)₂* + CO", "sort": "loss of its CO to the gas", "lengths_at_its_top_Å": {"Ru–C, parting": 3.0, "Ru–Cl, forming": 3.15}, "reaction_energy_with_the_by_product_in_the_gas_eV": {"r²SCAN+rVV10": 1.34, "rev-vdW-DF2": 1.36, "optB88-vdW": 1.15, "HSE06-D3(BJ)": 1.2, "ωB97M-V": 1.02, "spread": "0.34 eV (25%)"}, "desorption_barrier_of_the_by_product_eV": {"r²SCAN+rVV10": 0.11, "rev-vdW-DF2": 0.07, "optB88-vdW": 0.14, "HSE06-D3(BJ)": 0.1, "ωB97M-V": 0.11, "spread": "0.07 eV (64%)"}, "vibrations": "calculated", "log10_prefactor_per_second_at_250_C": 13.7}}}, "inhibitor_on_the_clean_surfaces": {"Ru(0001)": {"cell": "1.01 nm², 64 atoms before the gas, 3×3 k-points and 510 eV", "whole_molecule": {"held_by": "2 bonds between its S and the face's Ru", "shortest_distances_Å": {"its S to the face's Ru": 2.3}, "bader_charge_of_the_bound_molecule_e": -0.01, "binding_energy_eV": {"r²SCAN+rVV10": -2.08, "rev-vdW-DF2": -1.77, "optB88-vdW": -1.71, "spread": "0.37 eV (18%)"}, "vibrations": "calculated", "desorption": {"log10_prefactor_per_second_at_250_C": 18.3, "log10_rate_constant_per_second": {"r²SCAN+rVV10": [-5.8, -1.2, 1.9], "rev-vdW-DF2": [-2.1, 1.8, 4.5], "optB88-vdW": [-1.4, 2.4, 4.9], "spread": [4.4, 3.6, 3.0]}}}, "fastest_reaction_by_r²SCAN+rVV10_at_250_C": {"equation": "BuSH → SBu* + H*, by S–H scission", "sort": "scission of its S–H bond", "lengths_at_its_top_Å": {"S–H, parting": 1.4}, "bader_charge_of_the_gas's_atoms_at_its_end_e": -0.54, "reaction_energy_eV": {"r²SCAN+rVV10": -3.55, "rev-vdW-DF2": -3.14, "optB88-vdW": -3.02, "spread": "0.53 eV (15%)"}, "vibrations": "calculated", "log10_prefactor_per_second_at_250_C": 12.3}, "other_reactions": [{"equation": "BuSH → C₄H₉S* + H*, by C–H scission", "doubts": ["Some of these results are doubtful; see the notes after them."], "r²SCAN+rVV10": {"reaction_energy_eV": -2.51}, "notes_on_the_results": {"doubts": ["Its reaction energy is that of a lower form of the product, to which no way was calculated."]}}]}, "chlorinated Si₃N₄": {"cell": "1.50 nm², 141 atoms before the gas, 1×1 k-points and 510 eV", "whole_molecule": {"held_by": "no bond or hydrogen bond, going by distances", "shortest_distances_Å": {"its H to the face's Cl": 2.8}, "bader_charge_of_the_bound_molecule_e": 0.0, "binding_energy_eV": {"r²SCAN+rVV10": -0.37, "rev-vdW-DF2": -0.35, "optB88-vdW": -0.49, "HSE06-D3(BJ)": -0.43, "ωB97M-V": -0.42, "spread": "0.14 eV (38%)"}, "vibrations": "calculated", "desorption": {"log10_rate_constant_per_second": {"r²SCAN+rVV10": ["at once", "at once", "at once"], "rev-vdW-DF2": ["at once", "at once", "at once"], "optB88-vdW": [11.9, 12.8, "at once"], "HSE06-D3(BJ)": [12.6, "at once", "at once"], "ωB97M-V": [12.7, "at once", "at once"]}}}, "fastest_reaction_by_r²SCAN+rVV10_at_250_C": {"equation": "Cl* + BuSH → SBu* + HCl", "sort": "condensation of its S–H with the face's Cl", "lengths_at_its_top_Å": {"Cl–Si, parting": 3.03, "H–S, parting": 1.35, "H–Cl, forming": 2.5, "S–Si, forming": 2.57}, "reaction_energy_with_the_by_product_in_the_gas_eV": {"r²SCAN+rVV10": 0.26, "rev-vdW-DF2": 0.22, "optB88-vdW": 0.15, "HSE06-D3(BJ)": 0.15, "ωB97M-V": 0.21, "spread": "0.11 eV (42%)"}, "desorption_barrier_of_the_by_product_eV": {"r²SCAN+rVV10": 0.23, "rev-vdW-DF2": 0.21, "optB88-vdW": 0.27, "HSE06-D3(BJ)": 0.24, "ωB97M-V": 0.21, "spread": "0.06 eV (26%)"}, "vibrations": "calculated", "log10_prefactor_per_second_at_250_C": 10.8}}}, "inhibitor_layers": {"Ru(0001)": {"form": "a layer of C₄H₉S from BuSH, held by S–Ru bonds (BuSH → C₄H₉S* + ½ H₂)", "molecules_in_the_cell": 9, "molecules_per_nm2": 5.7, "height_Å": 7.7, "bonds_to_the_face": {"S–Ru": {"for_each_molecule": 2.8, "mean_Å": 2.37}}, "share_of_the_face_hidden_from_above": 0.99, "widest_opening_from_above_Å": 0.2, "widest_opening_with_one_missing_Å": 2.3, "energy_of_adding_the_first_eV": {"r²SCAN+rVV10": -2.93, "rev-vdW-DF2": -2.64, "optB88-vdW": -2.6, "spread": "0.33 eV (11%)"}, "loss_by_heat": {"equation": "C₄H₉S* → C₄H₉* + S*", "doubts": ["Some of these results are doubtful; see the notes after them."], "reaction_energy_eV": {"r²SCAN+rVV10": 0.16, "rev-vdW-DF2": 0.11, "optB88-vdW": 0.09, "spread": "0.07 eV (44%)"}, "vibrations": "calculated and estimated", "log10_rate_of_crossing_its_top_per_molecule_per_second": {"r²SCAN+rVV10": [4.7, 6.3, 7.4], "rev-vdW-DF2": [5.4, 6.8, 7.8], "optB88-vdW": [5.0, 6.5, 7.6], "spread": [0.7, 0.5, 0.4]}, "notes_on_the_results": {"doubts": ["By r²SCAN+rVV10 at 250 °C its product mostly falls back, so its rate of crossing is an upper limit on its decomposing by this path.", "In C₄H₉S* → C₄H₉* + S* nothing was followed to the gas. Its products were reached by no joined path, and may still lie far above their lowest places. So the molecule may decompose nearly as fast as it crosses that top.", "Its reaction energy is that of a lower form of the product, to which no way was calculated.", "The layer is crowded, in that its weakest molecule gains 1.0 eV less than a lone one in r²SCAN+rVV10. Any one molecule's loss can relieve that, so a fast loss may only thin the layer.", "Some states of C₄H₉S* → C₄H₈ + SH* were found at another of the layer's molecules than its first path, so the atoms that are listed for those may be a bystander's."]}}, "loss_by_H₂": {"equation": "C₄H₉S* + H₂ → BuSH + H*", "doubts": ["Some of these results are doubtful; see the notes after them."], "note": "In r²SCAN+rVV10 its top is crossed far faster than this, and the rate is set by the escape of what leaves.", "reaction_energy_with_the_by_product_adsorbed_eV": {"r²SCAN+rVV10": 0.46, "rev-vdW-DF2": 0.58, "optB88-vdW": 0.65, "spread": "0.19 eV (41%)"}, "reaction_energy_with_the_by_product_in_the_gas_eV": {"r²SCAN+rVV10": 1.57, "rev-vdW-DF2": 1.49, "optB88-vdW": 1.74, "spread": "0.25 eV (16%)"}, "vibrations": "calculated", "log10_rate_per_molecule_per_second": {"r²SCAN+rVV10": [-9.5, -5.2, -2.9], "rev-vdW-DF2": [-7.8, -4.5, -2.4], "optB88-vdW": [-10.8, -6.9, -4.3], "spread": [3.0, 2.4, 1.9]}, "notes_on_the_results": {"doubts": ["Another proposed path, which might be lower, came to nothing in DFT.", "A stretch of its way has no located saddle, and a higher one may lie there.", "Its saddle is very loose, or another motion's.", "This is of H₂'s binding. No bound state of the whole molecule was found.", "The layer is crowded, in that its weakest molecule gains 1.0 eV less than a lone one in r²SCAN+rVV10. Any one molecule's loss can relieve that, so a fast loss may only thin the layer."]}}}, "chlorinated Si₃N₄": {"no_layer": "No layer was built, since by r²SCAN+rVV10 the whole molecule leaves within a second even at 100 °C, and no reaction that was found would leave a lasting product within an hour at 1 kPa and up to 400 °C."}}, "precursor_on_a_full_layer": {"Ru(0001)": {"note": "These take the layer as given, though r²SCAN+rVV10 doesn't show it to stay at 150 or 250 or 350 °C.", "whole_molecule": {"held_by": "no bond or hydrogen bond, going by distances", "shortest_distances_Å": {"its C to an inhibitor's H": 2.79}, "height_of_its_Ru_above_the_undisturbed_layer's_highest_heavy_atom_Å": 3.1, "bader_charge_of_the_bound_molecule_e": -0.01, "binding_energy_eV": {"r²SCAN+rVV10": -0.4, "rev-vdW-DF2": -0.31, "optB88-vdW": -0.5, "spread": "0.19 eV (48%)"}, "vibrations": "estimated", "desorption": {"log10_rate_constant_per_second": {"r²SCAN+rVV10": ["at once", "at once", "at once"], "rev-vdW-DF2": ["at once", "at once", "at once"], "optB88-vdW": [12.9, "at once", "at once"]}}}}}, "precursor_on_a_layer_with_one_molecule_missing": {"Ru(0001)": {"note": "These take the layer as given, though r²SCAN+rVV10 doesn't show it to stay at 150 or 250 or 350 °C.", "not_searched": ["The products of scission of its Ru–CO bond didn't keep their bonds as DFT relaxed them."], "whole_molecule": {"held_by": "no bond or hydrogen bond, going by distances", "shortest_distances_Å": {"its H to an inhibitor's H": 2.17}, "height_of_its_Ru_above_the_undisturbed_layer's_highest_heavy_atom_Å": 2.1, "bader_charge_of_the_bound_molecule_e": -0.01, "binding_energy_eV": {"r²SCAN+rVV10": -0.52, "rev-vdW-DF2": -0.46, "optB88-vdW": -0.69, "spread": "0.23 eV (44%)"}, "vibrations": "estimated", "desorption": {"log10_rate_constant_per_second": {"r²SCAN+rVV10": [12.7, "at once", "at once"], "rev-vdW-DF2": ["at once", "at once", "at once"], "optB88-vdW": [10.6, 12.0, 12.8]}}}, "fastest_reaction_by_r²SCAN+rVV10_at_250_C": {"equation": "Ru(tmm)(CO)₃ → C₇H₅O₃Ru* + H*, by C–H scission", "doubts": ["Some of these results are doubtful; see the notes after them."], "sort": "scission of one of its C–H bonds", "lengths_at_its_top_Å": {"C–H, parting": 1.51}, "reaction_energy_eV": {"r²SCAN+rVV10": -0.26, "rev-vdW-DF2": 0.15, "optB88-vdW": -0.02, "spread": "0.41 eV (158%)"}, "vibrations": "estimated", "log10_prefactor_per_second_at_250_C": 11.2, "notes_on_the_results": {"doubts": ["By r²SCAN+rVV10 at 250 °C its H could return within a second, so its rate holds only if that H is carried off.", "Its saddle wasn't followed down to the reactants and the products."]}}, "other_reactions": [{"doubts": ["Some of these results are doubtful; see the notes after them."], "r²SCAN+rVV10": {"reaction_energy_with_the_by_product_in_the_gas_eV": 0.19}, "notes_on_the_results": {"doubts": ["Its top is a constrained structure, and no saddle.", "Its top is a structure with its bonds held at the far end of the learned potential's path, which was still rising there.", "The path was still rising at its top, so the true one may be higher, unless that rise was only the springs' strain.", "In the learned potential its products didn't keep the equation's bonds while they lay together on the surface, so only their energy apart is given.", "Other bonds changed too, or an inhibitor was pushed up, and the energies include that."]}}]}}, "comparison": {"about": "These are calculated steps on ideal slabs, and no forecast of whether or where a film grows, even where the methods agree. A rule that we built on such steps called 22 of 50 published cases of selective deposition rightly (44%), where always saying “no selectivity” gets 25. What follows comes from the same states as the rates above. The precursor's uptake is how often an empty site gains it for at least a second. Where the bound molecule stays that long, every collision is assumed to count, less any that a calculated saddle before that state turns back. Otherwise it's the collisions times the chance of its likeliest reaction that leaves its central atom there. It has a range where a product can fall back or carry that atom off, or where the whole molecule, if it ignored its neighbours, would fill most sites but leaves within a second, as the further step that uses that state up takes a second or no time. Where r²SCAN+rVV10 has a by-product leave within that second, its calculated exit is the further step, and gives no range. By our own criterion the inhibitor stays where a lone molecule takes the layer's form within 100 s at 100 Pa, and then can't return to the gas within a second. A form that loses an H to a metal, or an acidic one to a bare metallic nitride's N or a metal's adsorbed O (whose hop to the metal is assumed), stays instead unless it's over 0.2 eV uphill in free energy, with that H adsorbed or gone as H₂ at 0.1 Pa, and always where we lack the H's energy. The layer is then taken to be complete, unless heat removes one of its molecules, or takes one over the top of a scission on a metal (other than a β hydrogen's), within a second, which may only thin it, and the precursor then has no rate. Nor has it where a form that wouldn't last crosses such a top, or loses one of two fragments other than H, sooner than it returns to the gas. Otherwise, where no form stays the surface is taken to be clean, though a few molecules may still break there, and where only another form does, whose layer wasn't calculated, the precursor has no rate. A layer is full by our own cut-off on what a further molecule gains, and a missing molecule's site is as it was before the inhibitor came. Further bonds, cross-links and reactions of a molecule's leftover ligands are left out, and only a few sorts of loss were searched. A form that has given off a by-product is assumed not to return, though on a hydroxylated oxide it might, by taking a neighbouring OH's proton.", "the_inhibitor's_fate": {"Ru(0001)": {"r²SCAN+rVV10": ["thins or decomposes", "thins or decomposes", "thins or decomposes"], "rev-vdW-DF2": ["thins or decomposes", "thins or decomposes", "thins or decomposes"], "optB88-vdW": ["thins or decomposes", "thins or decomposes", "thins or decomposes"]}, "chlorinated Si₃N₄": {"r²SCAN+rVV10": ["reacts too slowly to stay", "reacts too slowly to stay", "reacts too slowly to stay"], "rev-vdW-DF2": ["reacts too slowly to stay", "reacts too slowly to stay", "reacts too slowly to stay"], "optB88-vdW": ["reacts too slowly to stay", "reacts too slowly to stay", "reacts too slowly to stay"], "HSE06-D3(BJ)": ["reacts too slowly to stay", "reacts too slowly to stay", "reacts too slowly to stay"], "ωB97M-V": ["reacts too slowly to stay", "reacts too slowly to stay", "reacts too slowly to stay"]}}, "log10_of_the_precursor's_uptake_on_Ru(0001)_over_that_on_chlorinated Si₃N₄": {"without the inhibitor": {"r²SCAN+rVV10": [21.9, 18.3, 15.9], "rev-vdW-DF2": [22.2, 18.6, 16.1], "optB88-vdW": [19.1, 16.1, 14.0], "spread": [3.1, 2.5, 2.1]}}, "at_250_C": {"the inhibitor": "By r²SCAN+rVV10, on Ru(0001) the inhibitor thins or decomposes, and on chlorinated Si₃N₄ it reacts too slowly to stay. On Ru(0001) heat breaks up a better-held molecule of the layer in very roughly 10^-6 s (C₄H₉S* → C₄H₉* + S*, +0.2 eV), though its fragments may rejoin. What that leaves can differ from the calculated gap.", "without the inhibitor": "By r²SCAN+rVV10, on Ru(0001) the precursor binds by 4.2 eV and stays, and is assumed to be taken up at every collision, which is an upper limit, as any barrier on its way in is left out. On Ru(0001) its bound state already has a bond far longer than in the gas, and so is partly reacted. On chlorinated Si₃N₄ the precursor is taken up by reacting (Ru(tmm)(CO)₃ → Ru(tmm)(CO)₂* + CO), at under 10^-10 s⁻¹. Its calculated uptake is at least tenfold faster on Ru(0001) by all 3 methods."}}, "run_times": {"about": "Measured hours of all the calculations that this pair draws on, most of which other records share. A card is a GPU.", "programs": ["dft", "dft", "PET-MAD-S 1.6.0", "dft-python", "simple-dftd3 1.7"], "r²SCAN+rVV10": {"core_hours": 2194.91}, "rev-vdW-DF2": {"core_hours": 301.85}, "optB88-vdW": {"core_hours": 309.81}, "HSE06-D3(BJ)": {"core_hours": 28.95}, "ωB97M-V": {"core_hours": 71.38, "card_hours": 0.01}, "searches, and other runs": {"core_hours": 1046.7, "card_hours": 0.31}}}